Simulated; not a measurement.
{"formula": "Sr3Sn2MoO9", "space_group": "C2/m", "property": "Bader charges", "method": {"name": "r²SCAN+U (U = 2.7 eV on Mo), with Bader's analysis of the density", "program": "our DFT code", "known_error": "In our tests on over 100 crystals, our DFT code's and VASP's mean charges of an element differed by 0.01 e in the median, and by about 0.3 e at most, in perchlorates, where our DFT code's match a calculation with all the electrons."}, "notes": ["Sites are numbered by element in the order of the structure's list, and are given only where an element's atoms differ by 0.05 e or more.", "A Bader charge is not an oxidation state: in a salt it's usually smaller, and in an alloy it also counts how the atoms share the space.", "Our own script averages the atoms' charges, and gives any maximum of the density on a bond between two like atoms of a non-metal or metalloid to those atoms.", "The values leave out spin–orbit coupling.", "The remaining notes are on the crystal's structure and ground state.", "The gap in r²SCAN+U may be too narrow, but a U on Mo or W can also open a gap in a crystal that is really a metal.", "r²SCAN+U can choose the wrong magnetic order, or give one to a crystal that really has none.", "With a U, an order of the d orbitals can distort a crystal far more than it really does."], "values": {"mean_charges_e": {"Sr": 1.64, "Sn": 2.61, "Mo": 2.37, "O": -1.39}, "charges_of_unlike_sites_e": {"O1": -1.42, "O2": -1.43, "O3": -1.39, "O4": -1.36}, "mean_basin_volumes_Å3": {"Sr": 16.5, "Sn": 9.2, "Mo": 10.2, "O": 13.4}}, "structure": {"cell": {"a": 9.942, "b": 5.701, "c": 7.032, "beta": 90.5}, "sites": [["Sr", "2a", 0, 0, 0], ["Sr", "4i", 0.3337, 0, 0.6717], ["Sn", "4i", 0.3367, 0, 0.1692], ["Mo", "2c", 0, 0, 0.5], ["O", "2b", 0, 0.5, 0], ["O", "4e", 0.25, 0.25, 0], ["O", "4i", 0.1865, 0, 0.361], ["O", "8j", 0.0637, 0.2464, 0.6798]], "relaxed_in": "r²SCAN+U (U = 2.7 eV on Mo)", "starting_structure": "a calculated one from the Alexandria database"}, "ground_state": {"method": "r²SCAN+U", "program": "our DFT code", "energy_above_hull_meV_per_atom": 42, "magnetic_order": "antiferromagnetic"}, "notes_on_the_results": {"notes": ["The remaining notes are on the crystal's structure and ground state.", "The crystal's relaxation began in space group P-3m1 with 15 atoms in the primitive cell, and didn't keep that symmetry."]}, "run_times": {"this_property": ["Our DFT code, r²SCAN+U single point with Bader charges (30 atoms, 120 k-points, spin-polarised): 80 s on 16 vCPUs (AMD EPYC)."]}}